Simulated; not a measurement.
{"material": "amorphous SiO₂/largely crystalline HfO₂ with an oxide layer of 75% Dy and 25% Zr", "family": "dipole layers between amorphous silica and largely crystalline hafnia", "design": {"dopant": "Dy", "codopant": "Zr", "share": 25}, "added_cations_1e14_per_cm2": {"Dy": 5.44, "Zr": 1.81}, "method": "Learned potentials made this structure. NEP89 quenched the two films, and PET-MAD relaxed them, and then, with every mass set to 25 u, melted the middle of the stack at 5000 K, held it at 3200 K for 4.5 ps, cooled it to 1400 K in 9 ps and then to 100 K, and relaxed it. r²SCAN in our DFT code at 500 eV (PAW, Γ point, dipole correction) then relaxed it for up to 12 steps, towards 0.12 eV/Å. Atoms tagged 0 stayed where the potentials put them, and those tagged 2 moved as one body. The undoped stacks' and crystalline oxides' values were calculated beforehand in our DFT code, with the same PAW files. A threshold shift is the vacuum step of a blank, which is the same stack with a layer of HfO₂, less this stack's. The learned potential is poor for open 4f shells, so it melted Y in place of Dy, and only the DFT relaxation tells the two apart. There Dy is trivalent, with its 4f electrons held in the core, so their levels are left out of the gap.", "check_against_measurements": "This method missed its check: for six elements, differences between mean shifts were 0.32 V off, where 0.25 was allowed and predicting no change gives 0.44. That supports a large change's direction, and not its size. The other quantities are unchecked. Measured with Dy alone, in other stacks: about −0.25 V from a 1 nm cap, of which an unknown share reached the interface (Van Elshocht et al., Journal of Vacuum Science and Technology B 27, 209, 2009). No measured shift was compared for Zr.", "limits": "There is no silicon channel, gate metal or fixed charge, and the layer was put at the interface by hand. The potentials have no explicit long-range electrostatics. PET-MAD's energies favour large dipoles more than r²SCAN's do, so it probably exaggerates differences between layers. The slab's free faces can set its gap. The melt's height is fixed by an assumed volume for each oxide, which the added thickness mostly repeats.", "note": "This is one small glass. Its step scatters from glass to glass by 0.6 to 1.2 V, depending on the layer, so only the mean of many is a prediction. A state's shares are as our DFT code divides it among the atoms, and another division would give other shares.", "caution": "Some of these results are doubtful; see the notes after them.", "zero_of_the_shifts": "The blank only adds HfO₂ to HfO₂, which should shift nothing, yet its vacuum step lies 0.26 ± 0.05 V from that of the stack with no layer, for an unknown cause. So the zero of these shifts is unsure by about that much, and those from the blank were mostly more negative than the measured ones.", "threshold_shift_of_all_cells_V": {"mean": -0.361, "standard_error": 0.074, "cells": 127, "mean_from_the_stack_with_no_layer": -0.1}, "r2SCAN": {"vacuum_step_hafnia_less_silica_eV": -0.331, "slab_gap_eV": 3.94, "highest_filled_state_shares": {"O": 0.95, "Si": 0.0, "Hf": 0.04, "Dy": 0.0, "Zr": 0.0}, "lowest_empty_state_shares": {"O": 0.55, "Si": 0.06, "Hf": 0.04, "Dy": 0.28, "Zr": 0.07}, "threshold_shift_V": -0.964, "largest_force_left_eV_per_angstrom": 0.069, "dopants": {"Dy": {"effective_coordination_number": 4.72, "oxygen_bond_angstrom": 2.244, "share_of_its_oxygens_on_Si": 0.38, "share_of_its_oxygens_on_Hf": 0.69}, "Zr": {"effective_coordination_number": 5.36, "oxygen_bond_angstrom": 2.071, "share_of_its_oxygens_on_Si": 0.42, "share_of_its_oxygens_on_Hf": 0.67}}, "Si_O_Si_bridges": 41, "oxygens_on_one_Si": 14, "O_O_bonds": 0}, "structure_from_the_learned_potentials": {"cell_angstrom": [10.5, 10.5, 29.0], "elements": "O O Si O O O O Si O O O Si O O O Si O Si Si O O O O O O O Si O Si Si O O O Si O O Si O Si O Si O O O O Si O O Si O Si O O O O Si O O Si O O Si Si O O Si Si O Si Si O O O O Hf O O O O O O O O O Hf Hf O Hf Hf O O Hf O Hf O O O Hf O Hf Hf O O O O O O Hf Hf O O O Hf Hf O O Hf O Hf O O Hf O O O Hf O O O O Hf Hf O Hf O O O Hf O O O O Hf Hf O O O Dy Zr O O O Dy O O Dy Dy Dy O O O Dy O Zr O", "tags": "100010011000011001001011001001101010111110011001111100111000010011110011221211122212221211122112112121212221221112121211222212211112221121112121111111111111111111111", "positions_angstrom": [[6.38, 9.084, 9.808], [10.329, 9.98, 5.362], [3.38, 1.358, 6.065], [6.757, 5.049, 8.259], [0.231, 2.63, 10.578], [6.169, 8.656, 5.562], [4.841, 9.188, 7.744], [2.25, 8.617, 10.334], [1.931, 4.547, 11.31], [3.032, 5.545, 5.137], [8.821, 7.913, 5.438], [7.364, 7.682, 6.106], [7.902, 3.769, 6.29], [1.028, 9.336, 9.597], [1.896, 2.251, 12.598], [0.332, 0.782, 6.181], [10.494, 8.426, 7.47], [4.067, 2.124, 9.085], [10.331, 9.633, 8.56], [9.469, 2.91, 8.286], [0.058, 6.45, 11.125], [4.723, 3.605, 8.886], [5.182, 6.015, 10.275], [5.082, 0.885, 9.504], [10.488, 4.592, 6.582], [1.016, 7.548, 5.172], [9.329, 3.084, 9.906], [3.54, 8.05, 5.8], [9.413, 3.357, 6.726], [1.337, 5.758, 10.42], [6.318, 3.929, 10.944], [0.295, 0.471, 7.784], [8.135, 2.148, 10.58], [10.304, 8.426, 5.84], [2.345, 6.996, 10.169], [1.853, 0.997, 5.745], [2.364, 8.548, 13.321], [5.284, 5.182, 15.358], [1.729, 2.915, 11.16], [5.893, 1.692, 12.418], [7.026, 2.666, 11.676], [9.912, 2.078, 5.858], [6.963, 6.157, 5.802], [7.857, 2.977, 13.1], [0.885, 4.95, 9.081], [3.625, 4.202, 5.903], [1.872, 6.428, 7.303], [1.948, 8.993, 11.859], [7.711, 8.354, 9.224], [3.714, 9.228, 10.048], [5.749, 4.709, 9.555], [2.861, 9.895, 14.152], [3.558, 1.579, 7.672], [3.666, 2.724, 5.214], [2.609, 5.096, 15.431], [5.011, 9.757, 9.248], [2.87, 2.26, 10.175], [4.324, 0.111, 5.598], [2.386, 6.914, 5.819], [5.187, 4.408, 6.271], [7.48, 7.823, 7.705], [8.976, 6.062, 11.128], [4.714, 9.126, 6.143], [2.556, 3.998, 7.127], [8.147, 7.156, 10.24], [2.113, 5.684, 16.863], [3.968, 4.407, 14.8], [1.082, 8.01, 14.121], [6.7, 4.818, 6.648], [1.29, 4.928, 7.538], [8.932, 4.594, 10.394], [8.868, 9.523, 9.218], [6.459, 5.638, 23.798], [1.209, 8.392, 22.038], [4.735, 5.318, 19.456], [1.2, 5.665, 21.847], [3.371, 8.483, 16.341], [0.541, 0.331, 15.831], [1.542, 7.304, 19.545], [4.713, 8.394, 22.026], [4.711, 0.419, 21.841], [6.459, 0.388, 23.794], [9.935, 6.001, 18.582], [2.956, 5.64, 23.792], [9.961, 9.512, 22.336], [8.207, 1.675, 23.431], [2.98, 4.558, 20.176], [8.208, 6.924, 23.428], [1.393, 0.463, 19.576], [3.352, 1.366, 18.871], [9.672, 8.642, 16.278], [4.709, 1.677, 23.425], [4.707, 3.143, 22.036], [6.47, 8.187, 18.446], [6.44, 4.571, 20.259], [9.958, 8.077, 23.863], [8.13, 0.111, 14.774], [8.041, 0.468, 19.536], [6.456, 8.079, 23.85], [4.748, 0.252, 19.772], [4.708, 6.929, 23.42], [8.958, 1.469, 17.966], [6.456, 2.829, 23.86], [0.692, 2.124, 18.954], [1.204, 3.14, 22.035], [9.956, 5.635, 23.798], [8.215, 8.389, 22.038], [3.12, 8.155, 18.47], [9.954, 4.259, 22.328], [9.955, 2.827, 23.856], [6.561, 6.117, 18.104], [9.933, 4.313, 20.257], [8.207, 5.497, 19.62], [2.955, 4.26, 22.328], [9.991, 10.007, 20.038], [2.962, 8.079, 23.849], [4.888, 8.74, 14.993], [9.962, 0.387, 23.807], [10.017, 3.293, 17.776], [4.784, 7.36, 19.455], [2.956, 2.828, 23.855], [2.962, 9.512, 22.324], [8.214, 0.413, 21.85], [4.71, 5.664, 21.843], [8.092, 7.501, 19.512], [1.207, 1.676, 23.427], [2.963, 0.388, 23.792], [6.542, 9.623, 20.198], [6.249, 1.407, 18.996], [4.807, 9.533, 18.183], [6.699, 4.641, 16.738], [6.459, 4.26, 22.33], [8.205, 3.136, 22.036], [1.206, 6.926, 23.427], [1.324, 4.511, 17.705], [8.181, 4.059, 18.075], [8.206, 5.663, 21.846], [1.14, 5.385, 19.701], [3.342, 6.11, 17.868], [5.065, 3.964, 17.888], [1.204, 0.417, 21.846], [8.046, 9.645, 18.021], [6.465, 9.512, 22.325], [9.216, 0.153, 16.433], [1.435, 9.545, 18.057], [6.386, 8.226, 16.3], [6.236, 7.833, 13.709], [5.195, 6.214, 12.456], [6.823, 1.498, 14.379], [3.707, 7.625, 13.413], [2.996, 9.607, 20.203], [1.236, 7.049, 16.781], [8.017, 7.627, 14.902], [6.665, 2.618, 15.974], [3.92, 2.78, 15.183], [10.069, 8.111, 18.558], [3.607, 1.428, 13.47], [9.278, 4.305, 14.162], [5.263, 0.258, 14.82], [8.506, 5.989, 12.676], [4.117, 4.498, 13.198], [4.756, 2.018, 17.263], [9.868, 3.131, 15.821], [1.356, 8.999, 15.886], [8.123, 5.536, 15.456]]}, "structure_after_r2SCAN": {"cell_angstrom": [10.5, 10.5, 29.0], "elements": "O O Si O O O O Si O O O Si O O O Si O Si Si O O O O O O O Si O Si Si O O O Si O O Si O Si O Si O O O O Si O O Si O Si O O O O Si O O Si O O Si Si O O Si Si O Si Si O O O O Hf O O O O O O O O O Hf Hf O Hf Hf O O Hf O Hf O O O Hf O Hf Hf O O O O O O Hf Hf O O O Hf Hf O O Hf O Hf O O Hf O O O Hf O O O O Hf Hf O Hf O O O Hf O O O O Hf Hf O O O Dy Zr O O O Dy O O Dy Dy Dy O O O Dy O Zr O", "tags": "100010011000011001001011001001101010111110011001111100111000010011110011221211122212221211122112112121212221221112121211222212211112221121112121111111111111111111111", "positions_angstrom": [[6.388, 9.104, 9.8], [10.329, 9.98, 5.362], [3.38, 1.358, 6.065], [6.757, 5.049, 8.259], [0.239, 2.608, 10.607], [6.169, 8.656, 5.562], [4.841, 9.188, 7.744], [2.276, 8.578, 10.267], [1.853, 4.55, 11.376], [3.032, 5.545, 5.137], [8.821, 7.913, 5.438], [7.364, 7.682, 6.106], [7.902, 3.769, 6.29], [1.038, 9.312, 9.57], [1.946, 2.179, 12.592], [0.332, 0.782, 6.181], [10.494, 8.426, 7.47], [4.064, 2.132, 9.084], [10.331, 9.633, 8.56], [9.469, 2.91, 8.286], [0.081, 6.534, 10.973], [4.723, 3.605, 8.886], [5.194, 6.01, 10.24], [5.083, 0.897, 9.497], [10.488, 4.592, 6.582], [1.016, 7.548, 5.172], [9.362, 3.079, 9.895], [3.54, 8.05, 5.8], [9.413, 3.357, 6.726], [1.37, 5.751, 10.399], [6.379, 3.948, 10.916], [0.295, 0.471, 7.784], [8.144, 2.132, 10.469], [10.304, 8.426, 5.84], [2.397, 6.958, 10.086], [1.853, 0.997, 5.745], [2.574, 8.378, 13.17], [5.551, 4.967, 15.007], [1.743, 2.903, 11.194], [5.982, 1.606, 12.282], [7.07, 2.64, 11.594], [9.912, 2.078, 5.858], [6.963, 6.157, 5.802], [7.955, 2.923, 12.976], [0.938, 4.889, 9.084], [3.625, 4.202, 5.903], [1.872, 6.428, 7.303], [2.02, 8.938, 11.794], [7.707, 8.361, 9.22], [3.708, 9.247, 9.987], [5.754, 4.706, 9.538], [3.068, 9.724, 14.01], [3.558, 1.579, 7.672], [3.666, 2.724, 5.214], [2.86, 4.936, 15.174], [5.022, 9.77, 9.238], [2.87, 2.297, 10.164], [4.324, 0.111, 5.598], [2.386, 6.914, 5.819], [5.187, 4.408, 6.271], [7.48, 7.823, 7.705], [9.027, 6.08, 11.061], [4.714, 9.126, 6.143], [2.556, 3.998, 7.127], [8.131, 7.147, 10.214], [2.359, 5.472, 16.618], [4.184, 4.189, 14.569], [1.333, 7.764, 13.964], [6.7, 4.818, 6.648], [1.29, 4.928, 7.538], [8.987, 4.595, 10.371], [8.869, 9.525, 9.212], [6.768, 5.35, 23.513], [1.518, 8.104, 21.753], [5.031, 5.073, 19.195], [1.51, 5.376, 21.562], [3.612, 8.23, 16.112], [0.774, 0.145, 15.63], [1.802, 7.049, 19.279], [5.022, 8.106, 21.741], [5.021, 0.131, 21.556], [6.769, 0.1, 23.509], [10.217, 5.716, 18.311], [3.266, 5.352, 23.507], [10.271, 9.224, 22.05], [8.516, 1.387, 23.146], [3.278, 4.289, 19.894], [8.517, 6.636, 23.143], [1.675, 0.208, 19.322], [3.623, 1.101, 18.622], [9.925, 8.438, 16.014], [5.018, 1.389, 23.14], [5.017, 2.855, 21.751], [6.745, 7.946, 18.18], [6.732, 4.291, 19.973], [10.268, 7.789, 23.578], [8.353, -0.08, 14.516], [8.334, 0.212, 19.273], [6.766, 7.791, 23.565], [5.043, -0.011, 19.498], [5.018, 6.641, 23.135], [9.204, 1.251, 17.717], [6.766, 2.541, 23.574], [0.964, 1.851, 18.679], [1.514, 2.852, 21.75], [10.265, 5.347, 23.513], [8.524, 8.101, 21.753], [3.39, 7.908, 18.222], [10.263, 3.971, 22.043], [10.265, 2.539, 23.571], [6.799, 5.877, 17.851], [10.232, 4.022, 19.956], [8.49, 5.238, 19.35], [3.265, 3.972, 22.043], [10.281, 9.731, 19.755], [3.271, 7.791, 23.564], [5.132, 8.585, 14.813], [10.271, 0.099, 23.522], [10.282, 3.068, 17.549], [5.062, 7.121, 19.188], [3.266, 2.54, 23.57], [3.271, 9.224, 22.039], [8.524, 0.125, 21.565], [5.019, 5.376, 21.558], [8.379, 7.236, 19.216], [1.516, 1.388, 23.142], [3.272, 0.1, 23.507], [6.83, 9.358, 19.914], [6.525, 1.153, 18.731], [5.093, 9.296, 17.892], [6.948, 4.419, 16.486], [6.768, 3.972, 22.045], [8.514, 2.848, 21.75], [1.515, 6.638, 23.142], [1.599, 4.259, 17.424], [8.426, 3.828, 17.798], [8.515, 5.375, 21.561], [1.445, 5.127, 19.434], [3.593, 5.868, 17.623], [5.312, 3.743, 17.602], [1.514, 0.129, 21.561], [8.325, 9.407, 17.757], [6.775, 9.224, 22.04], [9.438, -0.068, 16.183], [1.717, 9.297, 17.807], [6.651, 8.017, 16.054], [6.429, 7.716, 13.498], [5.392, 6.001, 12.41], [7.021, 1.296, 14.183], [3.92, 7.479, 13.188], [3.296, 9.334, 19.924], [1.47, 6.83, 16.569], [8.264, 7.442, 14.603], [6.915, 2.398, 15.766], [4.126, 2.589, 15.02], [10.348, 7.837, 18.262], [3.742, 1.31, 13.312], [9.516, 4.151, 13.97], [5.453, 0.113, 14.683], [8.631, 5.993, 12.62], [4.249, 4.206, 12.962], [5.009, 1.769, 17.03], [10.078, 2.958, 15.584], [1.595, 8.814, 15.686], [8.352, 5.368, 15.247]]}, "notes_on_the_results": {"known_limit": "Where our DFT code holds a lanthanide's 4f shell in the core, it uses pslibrary's PAW files with an added f projector. That projector was set by agreement with VASP, so a repeat in VASP isn't wholly independent. "}, "run_times": ["melt and quench of 2 cells with the learned potential PET-MAD, 64 runs (165 atoms): 3,005 to 5,240 s each on 4 vCPUs (AMD EPYC).", "r²SCAN relaxation in our DFT code, 128 runs (165 atoms): 149 to 958 s each on 16 vCPUs (AMD EPYC, Intel Xeon).", "HSE06 single point in our DFT code, 4 runs (165 atoms): 611 to 1,019 s each on 16 vCPUs (AMD EPYC, Intel Xeon)."]}